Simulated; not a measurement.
{"formula": "Ga3AlP4", "space_group": "P-43m", "property": "thermal expansion", "method": {"name": "the quasi-harmonic approximation to first order (Grüneisen's relation), by finite displacements in r²SCAN", "program": "The DFT code for the forces and stresses, with our own scripts for the phonons and their sums", "known_error": "In our test of r²SCAN on 31 insulators without moments, mostly simple and all bonded in three dimensions, the mean coefficient near 300 K was typically 9% from the measured one, and nine in ten were within 20%."}, "notes": ["The phonons are frozen waves at 5 special wavevectors, in supercells of up to 32 atoms, with the crystal pulled and pushed by up to 0.8%.", "The modes and the stiffness are kept as at 0 K, so above 300 K a real crystal's coefficient usually rises further than these do.", "The full quasi-harmonic approximation, which lets the crystal soften as it swells and here, as a simplification, takes each frequency as a straight line in the strain, tends to overshoot in insulators.", "The listed modes are at the volume of 0 K, and their Grüneisen parameters are for pressure from all sides. A single mode's is less sure than a group's, above all at a low frequency.", "Left out are defects, melting and other changes of phase, and any anharmonicity beyond the modes' shift with strain.", "A mean coefficient is over the directions, and at one temperature unless a range is named. The bulk moduli are Reuss's bound. Those at 0 and 300 K are the static lattice's at those temperatures' volumes, so they have only the softening that comes from swelling. The modes are grouped by frequency, and their Grüneisen parameters are weighted by heat capacity. Those, the thermal pressures and any compliances are at the volume of 0 K with zero-point motion, and the mean coefficient is the thermal pressure over three times the modulus there.", "Wavevectors q are in the reciprocal axes of the conventional cell.", "The remaining notes are on the crystal's structure and ground state.", "The gap in r²SCAN is typically 20 to 30% too narrow, by our tests."], "structure": {"cell": {"a": 5.46}, "sites": [["Ga", "3c", 0, 0.5, 0.5], ["Al", "1a", 0, 0, 0], ["P", "4e", 0.25, 0.25, 0.25]], "relaxed_in": "r²SCAN", "starting_structure": "an ordered model of a disordered alloy, made by putting other elements into a structure from the Materials Project or the Crystallography Open Database and relaxing it with the learned potential PET-OMat"}, "values": {"mean_linear_expansion_at_300_K_1e-6_per_K": 4.9, "mean_linear_expansion_by_temperature_1e-6_per_K": {"100 K": 1.1, "200 K": 3.7, "300 K": 4.9, "400 K": 5.4, "500 K": 5.6, "700 K": 5.9, "1000 K": 6.0, "1300 K": 6.1}, "mean_linear_expansion_from_300_to_1000_K_1e-6_per_K": 5.7, "fully_quasi_harmonic_expansion_at_300_K_1e-6_per_K": 4.9, "mean_gruneisen_parameter_at_300_K": 0.73, "mean_frequency_by_third_of_the_modes_cm-1": {"lowest": 114, "middle": 286, "highest": 394}, "gruneisen_parameter_by_third_of_the_modes": {"lowest": 0.0, "middle": 1.1, "highest": 1.3}, "part_of_mean_expansion_by_third_of_the_modes_1e-6_per_K": {"lowest": -0.1, "middle": 2.4, "highest": 2.5}, "thermal_pressure_at_300_K_MPa_per_K": 1.3, "zero_point_swelling_percent_of_volume": 0.47, "volume_at_300_K_Å3_per_atom": 20.49, "density_at_300_K_g_per_cm3": 3.65, "static_bulk_modulus_GPa": 88, "bulk_modulus_at_0_K_GPa": 87, "bulk_modulus_at_300_K_GPa": 86, "heat_capacity_at_constant_pressure_at_300_K_J_per_K_mol_atoms": 21.5, "specific_heat_at_300_K_J_per_g_K": 0.477, "calculated_wavevectors": [{"at": "q = (1/4, 0, 0)", "percent_of_zone": 12.5, "modes_as_cm-1_and_gruneisen_parameter": [[61, 0.3], [61, 0.3], [91, 1.1], [111, -0.5], [111, -0.5], [117, -0.2], [143, -0.2], [143, -0.2], [143, -0.2], [255, 0.95], [266, 0.95], [266, 0.95], [332, 1.35], [344, 1.25], [350, 1.43], [350, 1.43], [352, 1.44], [352, 1.44], [372, 1.16], [377, 1.31], [386, 1.14], [427, 1.39], [427, 1.39], [459, 1.19]]}, {"at": "q = (1/4, 1/4, 0)", "percent_of_zone": 25.0, "modes_as_cm-1_and_gruneisen_parameter": [[64, -0.2], [86, 0.4], [110, -0.4], [118, 0.2], [121, -0.1], [130, -0.2], [131, 0.7], [145, -0.1], [165, 0.3], [244, 0.94], [246, 0.93], [258, 0.96], [334, 1.32], [342, 1.37], [345, 1.27], [349, 1.42], [350, 1.38], [351, 1.47], [378, 1.22], [381, 1.29], [386, 1.14], [425, 1.41], [427, 1.39], [457, 1.23]]}, {"at": "q = (1/2, 1/4, 0)", "percent_of_zone": 25.0, "modes_as_cm-1_and_gruneisen_parameter": [[97, 0.0], [101, -0.1], [110, 0.2], [119, 0.1], [120, 0.0], [130, 0.0], [153, 0.2], [161, 0.4], [177, 0.95], [216, 0.8], [240, 0.95], [244, 0.94], [329, 1.32], [338, 1.26], [347, 1.35], [348, 1.39], [349, 1.44], [350, 1.45], [383, 1.21], [383, 1.11], [384, 1.3], [423, 1.42], [423, 1.42], [458, 1.25]]}, {"at": "q = (1/2, 1/4, 1/4)", "percent_of_zone": 25.0, "modes_as_cm-1_and_gruneisen_parameter": [[88, -0.5], [97, -0.5], [105, 0.1], [106, 0.0], [114, -0.2], [125, -0.2], [135, 0.2], [152, 0.2], [200, 0.97], [231, 0.83], [242, 0.91], [249, 0.84], [334, 1.34], [344, 1.33], [348, 1.42], [349, 1.41], [350, 1.44], [350, 1.25], [378, 1.15], [380, 1.22], [382, 1.29], [425, 1.41], [427, 1.41], [452, 1.27]]}, {"at": "q = (1/2, 1/2, 1/4)", "percent_of_zone": 12.5, "modes_as_cm-1_and_gruneisen_parameter": [[90, -0.7], [93, -0.5], [99, -0.4], [99, -0.4], [109, 0.1], [118, -0.2], [118, -0.2], [132, 0.1], [213, 0.98], [249, 0.84], [249, 0.84], [251, 0.79], [343, 1.36], [345, 1.37], [345, 1.37], [348, 1.43], [349, 1.42], [358, 1.22], [376, 1.23], [376, 1.23], [377, 1.26], [427, 1.4], [427, 1.4], [447, 1.3]]}]}, "ground_state": {"method": "r²SCAN", "program": "dft", "energy_above_hull_meV_per_atom": 3, "magnetic_order": "none"}, "notes_on_the_results": {"notes": ["As a check, a set that samples the zone more coarsely (2 special wavevectors, in supercells of up to 32 atoms) gives a mean coefficient of 4.8 × 10⁻⁶/K and a mean Grüneisen parameter of 0.72. Both sets were chosen by the learned potentials PET-OMAD and PET-MAD, which give 4.4 and 5.8 × 10⁻⁶/K for the mean coefficient, on structures that the potentials relaxed and DFT didn't.", "In the coarser set of wavevectors, the Grüneisen parameters of the groups of modes differ by up to 0.01, and their mean frequencies by up to 1%.", "Modes with a negative Grüneisen parameter cancel 7% of what the rest adds to the mean coefficient. In the coarser set that share is 7%.", "In DFT the crystal has no imaginary mode at the wavevectors that were calculated for these numbers, near the volume that zero-point motion gives it. It is stable throughout the zone in the learned potentials PET-OMAD, PET-MAD and PET-OMat, on structures that the potentials relaxed and DFT didn't.", "A separate calculation of its harmonic spectrum, by frozen waves, found no imaginary mode at its own wavevectors."]}, "run_times": {"this_property": ["The learned potential PET-OMAD, relaxation, and quasi-harmonic phonons in supercells (8-atom unit cell): 51 s on 4 vCPUs (AMD EPYC).", "The learned potential PET-MAD, relaxation, and quasi-harmonic phonons in supercells (8-atom unit cell): 1.8 min on 4 vCPUs (AMD EPYC).", "The learned potential PET-OMat, relaxation, and quasi-harmonic phonons in supercells (8-atom unit cell): 46 s on 4 vCPUs (AMD EPYC).", "r²SCAN single point, 8 runs (8 atoms, 128 k-points): 6 to 8 s each on 4 vCPUs (AMD EPYC), summing to 56 s.", "r²SCAN single point, 58 runs (32 atoms): from 15 s (32 k-points) to 61 s (48 k-points, 525 eV cutoff) on 16 vCPUs, summing to 23 min.", "Together these used 6.4 vCPU-hours."]}}